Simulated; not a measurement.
{"formula": "Co3InSnS2", "space_group": "R-3m", "property": "point defect", "of": {"defect": "N on S's site"}, "method": {"name": "r²SCAN supercell at one k-point, searched from several starting structures in PBEsol, corrected for its size, and set against HSE06's band edges", "program": "VASP 6.6.1, with our DFT code for the band edges and the permittivity, and pydefect 0.10.1 for the correction", "known_error": "Twenty-four acceptors' levels were 0.26 eV from measured ones on average, and mostly too deep; formation energies were 0.5 eV off for Schottky and Frenkel pairs, nearly all in halides, and a like calculation of neutral oxygen vacancies was 0.8 eV off."}, "notes": ["Charges from +1 to −1 were calculated, in a supercell of 56 atoms whose images lie 10.5 Å apart. There, at one mean-value k-point, away from Γ, VASP relaxed nine defect structures with PBEsol, and then, with r²SCAN, the best at each charge that the defect held. A relaxation stops, often at its first step in the second functional, once it is predicted to gain under 4 meV more in the first or 8 meV in the second, and that gain is counted. One that runs out of steps may have up to 50 meV left. The size correction (after Kumagai and Oba) uses a static permittivity of 51 to 52 by axis.", "N₂ is taken as no richer than at 1000 K and 1 bar, and all else is at 0 K.", "The remaining notes are on the crystal's structure and ground state.", "r²SCAN puts the magnetic metals Cr, Fe and Co too low in energy beside many of their compounds, so this crystal's energy above the hull may be too high."], "caution": "Some of these results are doubtful; see the notes after them.", "values": {"host_band_gap_eV": 0.72, "stable_charges": [1, 0, -1], "transition_levels": [{"charges": "+1/0", "above_valence_band_eV": 0.23, "below_conduction_band_eV": 0.49}, {"charges": "0/-1", "above_valence_band_eV": 0.47, "below_conduction_band_eV": 0.25}], "formation_energy_with_fermi_level_at_valence_band_top_eV": {"+1": 1.62, "0": 1.85, "-1": 2.32}, "formation_energy_with_fermi_level_in_mid_gap_eV": 1.85, "growth_for_these_energies": {"favours_the_defect": "most", "chemical_potentials_from_elements_at_0_K_eV": {"N": -1.03, "S": -1.02}, "in_equilibrium_with": ["the phases into which the crystal would decompose, in its place", "elemental Co", "N₂ gas at 1000 K and 1 bar", "solid CoS from our own calculations"]}, "unpaired_electrons": {"+1": 0, "0": 1, "-1": 0}}, "structure": {"cell": {"a": 5.252, "c": 13.528}, "sites": [["Co", "9d", 0.5, 0, 0.5], ["In", "3a", 0, 0, 0], ["Sn", "3b", 0, 0, 0.5], ["S", "6c", 0, 0, 0.279]], "relaxed_in": "r²SCAN", "starting_structure": "a calculated one from the Materials Project"}, "ground_state": {"method": "r²SCAN", "program": "our DFT code", "energy_above_hull_meV_per_atom": 34, "magnetic_order": "none"}, "notes_on_the_results": {"notes": ["Aligned by the mean electrostatic potential, HSE06's valence-band top lies 0.36 eV below r²SCAN's, and its conduction-band bottom 0.12 eV above r²SCAN's, whose gap is 0.24 eV with the supercell's settings. These values leave out spin–orbit coupling, which hardly changes the ground state's gap. Unless it is said below, a deep level stays put while those edges move, so its depth changes by that edge's shift.", "At a charge of −1, it has 3 Co at 1.89 Å, where S had 3 Co at 2.15 Å, and one Sn atom has moved 0.7 Å towards the defect's site. At a charge of 0, with one unpaired electron and 65% of the atoms' spin on five Co, it has 3 Co at 1.80 Å, where S had 3 Co at 2.15 Å, and lies 0.4 Å off the site. At a charge of +1, it has 3 Co at 1.76 Å, where S had 3 Co at 2.15 Å, and lies 0.6 Å off the site.", "These energies put the crystal 34 meV per atom above its competing phases of other formulas, so it is taken as level with them, which narrows the chemical potentials' range or fixes them.", "The following capture's numbers are only for information, and aren't settled, since its level may in truth be shallow. At a charge of −1 the defect can capture a hole from the valence-band top, which frees 0.47 eV. Its luminescence isn't settled, since with the atoms held the charge of 0 didn't stay on the defect, so these numbers are only for information. The atoms then move, by 10.2 amu^½ Å in mass-weighted distance, and give 0.29 eV to phonons, so the emission peaks at 0.19 eV. By the forces that set off that motion, the phonons' mean energy is 7 meV, and so the Huang–Rhys factor is 43. That makes the band 0.10 eV wide at half its height in the cold, and 0.29 eV at 300 K. The two states' parabolas cross 0.03 eV up, which is the classical barrier to capture without light. Any error in HSE06's gap passes into these energies.", "The level (+1/0) lies inside r²SCAN's own valence band, and would leave the gap if it moved with that edge to HSE06's. The depth of the level (0/−1) is nearly all the valence-band top's move to HSE06's and the size correction, so it may in truth be shallow. Only the nearest neighbours are listed, so longer bonds may be left out. HSE06 may make the gap of a non-magnetic compound of Co far too wide, as it does pyrite's by over 1 eV, so levels may lie nearer one edge or both than is given. The edges' error also passes into the formation energies of charged states, and of those with a shallow or localised carrier.", "The remaining notes are on the crystal's structure and ground state.", "In r²SCAN, a gap as narrow as this crystal's is often half the real one, or less."]}, "run_times": {"this_property": ["Our DFT code, r²SCAN single point (7 atoms, 108 k-points): 7 s on 4 vCPUs (AMD EPYC).", "Our DFT code, HSE06 single point with band energies, 2 runs (7 atoms, 5×5×5 k-mesh): 35 s (bands at 3 k-points) and 49 s (bands at 5 k-points) on 16 vCPUs (AMD EPYC).", "Our DFT code, HSE06 single point (7 atoms, 5×5×5 k-mesh): 21 s on 16 vCPUs (AMD EPYC).", "Our DFT code, r²SCAN single point with band energies (7 atoms, 6×6×6 k-mesh, bands at 4 k-points): 7 s on 4 vCPUs (AMD EPYC).", "Our DFT code, r²SCAN DFPT Γ-point phonons, permittivity and Born charges with their ground state (7 atoms, 7×7×7 k-mesh, further k-points of its own for the field's response): 45 s on 16 vCPUs (AMD EPYC).", "pydefect, finite-size charge corrections, 9 runs: 2 to 3 s each on 4 vCPUs (Intel Xeon), summing to 19 s.", "Its runs, timed or not, include those on the perfect crystal, and any on an element, but not those behind its hull of competing phases."]}}